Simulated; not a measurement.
{"formula": "CsHoSiS4", "space_group": "P2_12_12_1", "property": "Bader charges", "method": {"name": "r²SCAN+rVV10, with Bader's analysis of the density", "program": "our DFT code", "known_error": "In our tests on ten compounds of lanthanides with 4f in the core, our DFT code's charge on the lanthanide was 0.03 to 0.08 e higher than VASP's, and no other element's differed by more."}, "notes": ["A Bader charge is not an oxidation state: in a salt it's usually smaller, and in an alloy it also counts how the atoms share the space.", "Our own script averages the atoms' charges, and gives any maximum of the density on a bond between two like atoms of a non-metal or metalloid to those atoms.", "The remaining notes are on the crystal's structure and ground state.", "Ho is calculated as trivalent, with its 4f electrons held in the core, so their moment and levels are left out. Its PAW file is pslibrary's, regenerated with an added f projector that was set by agreement with VASP.", "The gap in r²SCAN+rVV10 is usually too narrow, but the 4f levels that are left out, above all Pr's and Tb's, can really lie inside a wide gap, and make the real one narrower still."], "structure": {"cell": {"a": 6.283, "b": 6.644, "c": 17.547}, "sites": [["Cs", "4a", -0.0002, 0.0101, 0.0311], ["Ho", "4a", 0.2076, 0.5183, 0.7281], ["Si", "4a", 0.2099, 0.0202, 0.3328], ["S", "4a", 0.0564, 0.5154, 0.0952], ["S", "4a", 0.0648, 0.7469, 0.8533], ["S", "4a", 0.1029, 0.246, 0.8443], ["S", "4a", 0.1072, 0.0756, 0.2198]], "relaxed_in": "r²SCAN+rVV10", "starting_structure": "a measured one from the Crystallography Open Database"}, "values": {"mean_charges_e": {"Cs": 0.84, "Ho": 2.0, "Si": 2.71, "S": -1.39}, "mean_basin_volumes_Å3": {"Cs": 38.0, "Ho": 15.3, "Si": 5.3, "S": 31.1}}, "ground_state": {"method": "r²SCAN+rVV10", "program": "our DFT code", "energy_above_hull_meV_per_atom": 0, "magnetic_order_without_4f_moments": "none"}, "notes_on_the_results": {"notes": ["The remaining notes are on the crystal's structure and ground state.", "An estimate puts this formula's other structure higher. It rests on a stored DFT result in our DFT code's r²SCAN, shifted by a fit to the scale of our DFT code's r²SCAN+rVV10. Only the shift depends on a structure that a learned potential relaxed."]}, "run_times": {"this_property": ["Our DFT code, r²SCAN+rVV10 single point with Bader charges (28 atoms, 60 k-points): 39 s on 16 vCPUs (AMD EPYC)."]}}